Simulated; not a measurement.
{"formula": "CsKUSe4", "space_group": "Cmcm", "property": "electric field gradients and quadrupole couplings", "method": {"name": "r²SCAN+rVV10", "program": "dft", "known_error": "In our tests on 74 crystals, 83 quadrupole couplings of various elements lay typically 10% from the measured ones, and within 25% four times in five, though small ones can be far off."}, "notes": ["The gradients are for atoms at rest. Vzz is the tensor's principal value of largest size. A coupling is the size of eQVzz/h, for the isotope's tabulated quadrupole moment Q (Stone, IAEA, INDC(NDS)-0833, 2021). A site's number counts its element's sites in the structure's order.", "Spin–orbit coupling is left out, which can move the gradients at and beside U. In our tests it moved some heavy elements' by next to nothing, and Bi's in Bi₂Se₃ by over half.", "The remaining notes are on the crystal's structure and ground state.", "With spin–orbit coupling a gap in r²SCAN+rVV10 is usually too narrow, so it needn't be nearer the real one than the gap without."], "caution": "Some of these results are doubtful; see the notes after them.", "structure": {"cell": {"a": 7.628, "b": 17.142, "c": 7.621}, "sites": [["Cs", "4c", 0, 0.1007, 0.25], ["K", "4c", 0, 0.3902, 0.25], ["U", "4c", 0, 0.7467, 0.25], ["Se", "4c", 0, 0.5949, 0.25], ["Se", "4c", 0, 0.8974, 0.25], ["Se", "8d", 0.25, 0.25, 0]], "relaxed_in": "r²SCAN+rVV10", "starting_structure": "a calculated one from the Alexandria database"}, "values": {"sites": {"Cs": {"Vzz_1e21_V_per_m2": 0.77, "asymmetry": 0.88, "isotope": "133Cs", "quadrupole_coupling_size_MHz": 0.064, "highest_NQR_line_MHz": 0.013}, "K": {"Vzz_1e21_V_per_m2": -0.154, "asymmetry": 0.69, "Vzz_axis": "along b (towards a neighbouring Se)", "isotope": "39K", "quadrupole_coupling_size_MHz": 0.225, "highest_NQR_line_MHz": 0.121}, "U": {"Vzz_1e21_V_per_m2": null}, "Se1": {"Vzz_1e21_V_per_m2": 2.12, "asymmetry": 0.47}, "Se2": {"Vzz_1e21_V_per_m2": 2.26, "asymmetry": 0.95}, "Se3": {"Vzz_1e21_V_per_m2": 5.14, "asymmetry": 0.5}}}, "ground_state": {"method": "r²SCAN+rVV10", "program": "dft", "energy_above_hull_meV_per_atom": 90, "magnetic_order": "none"}, "notes_on_the_results": {"notes": ["In 10²¹ V/m², Vzz comes out as −20.7 (asymmetry 0.01) at U. That isn't given as a value, since the f shell may be partly filled, and this calculation can't be relied on for which of its orbitals are filled.", "Where the asymmetry is near 1, Vzz's sign and axis say little.", "The remaining notes are on the crystal's structure and ground state.", "In r²SCAN+rVV10, a gap as narrow as this crystal's is often half the real one, or less.", "Spin–orbit coupling takes the ground state's density of states at the Fermi level from 0.00 to 0.07 per eV per atom."]}, "run_times": {"this_property": ["r²SCAN+rVV10 single point with electric field gradients (14 atoms, 90 k-points): 25 s on 16 vCPUs (Intel Xeon)."]}}